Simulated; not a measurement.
{"formula": "Ag4In2Ga5", "space_group": "Immm", "property": "optical response and colour of a metal", "method": {"name": "r²SCAN", "program": "dft", "known_error": "In our tests on 21 metals, its reflectance near 633 nm missed the measured one by 4 percentage points in the median, but by 19 to 28 in copper, TiN and AuAl₂, and in an earlier test by 38 in VN."}, "notes": ["The spectrum is that of independent particles, without local fields or spin–orbit coupling. The free electrons' damping isn't calculated, but taken as 0.1 eV. The transitions between bands are smeared by 0.1 eV, and their lifetimes, which would smooth peaks and dips, are left out.", "A reflectance is a flat surface's at normal incidence, and the colour is that of its mirror reflection in daylight. They and ε are means over polarisations. The film is free-standing and has that mean ε, and the sunlight is AM1.5G. The sphere is far smaller than the wavelength, and a value for a range is a mean over photon energy.", "r²SCAN puts the filled d bands of Ag too high, so any transitions from them begin too low, in a true metal by some tenths of an eV.", "The lowest plasmon is taken as the first energy at which ε₁ rises through zero with an ε₂ under 2, or under 5 if that zero is sharp. The strongest peak of energy loss can lie far higher. Over 8 eV ε₁ often grazes zero, so the plasmon can be many eV wide, and another zero could have counted. Its energy hasn't been tested against measurement."], "values": {"unscreened_plasma_energy_of_free_electrons_eV": 5.69, "least_unscreened_plasma_energy_over_polarisations_eV": 5.33, "polarisation_of_plasmon_and_onset": "none, as they are those of the mean ε", "lowest_plasmon_eV": 11.7, "interband_onset_eV": null, "reflectance_percent": {"450 nm": 80, "550 nm": 80, "633 nm": 81, "650 nm": 81}, "permittivity_at_633_nm": {"ε1": -30, "ε2": 25}, "interband_ε2": {"0.5 eV": 158, "0.75 eV": 138, "1 eV": 84, "1.25 eV": 64, "1.5 eV": 44, "2 eV": 23, "3 eV": 8.4, "5 eV": 2.7}, "plasmonic_quality_−ε1/ε2_at_633_nm": 1.2, "colour_CIELAB": {"L*": 92, "a*": 0, "b*": 0, "C*": 0}, "sunlight_absorbed_by_an_opaque_piece_percent": 19, "daylight_through_a_10_nm_film_percent": 14, "width_of_hyperbolic_range_eV": 0.0, "absorption_of_a_small_sphere_in_water_um2_per_um3": {"400 to 700 nm": 7.6, "700 to 1350 nm": 1.8}, "mean_interband_ε2_from_800_to_2500_nm": 96}, "structure": {"cell": {"a": 5.303, "b": 8.993, "c": 8.902}, "sites": [["Ag", "8l", 0, 0.304, 0.2739], ["In", "4i", 0, 0, 0.1748], ["Ga", "2b", 0, 0.5, 0.5], ["Ga", "8n", 0.2493, 0.3551, 0]], "relaxed_in": "r²SCAN", "starting_structure": "a calculated one from the Alexandria database"}, "ground_state": {"method": "r²SCAN", "program": "dft", "energy_above_hull_meV_per_atom": 92, "magnetic_order": "none"}, "notes_on_the_results": {"notes": ["The free electrons' plasma energy is 5.69 eV (5.8 along a, 5.9 along b and 5.3 along c). With the transitions between bands, the lowest plasmon lies at 11.70 eV, where the mean ε₁ rises through zero and ε₂, with the free electrons' part, is 0.82.", "Up to 8 eV, the mean ε₂ of the transitions between bands has a local peak of 165 at 0.6 eV. It is already over 1 at 0.3 eV, the lowest energy that is looked at, so no onset is given. A clear window, in which it stays under 1 just above the plasmon, is looked for only where the plasmon lies under 5 eV.", "At 633 nm, depending on the polarisation, it reflects 85% along a, 80% along b and 77% along c, a contrast of 8 points.", "The absorption of a small sphere of it in water has no strong, clear peak between 0.5 and 5 eV, but rises to 178 μm² per μm³ by 5 eV. The sphere's plasmon needs ε₁ near −3.5 and a small ε₂.", "From 0.45 eV to 0.57 eV, ε₁ is negative for one polarisation and positive for another. But to count as hyperbolic it has to be larger in size than ε₂ in both, and no such range is 0.05 eV wide. Within that stretch it comes nearest at 0.52 eV, where ε is 15 + 239i along a, −82 + 178i along b and −18 + 132i along c."]}, "run_times": {"this_property": ["r²SCAN single point with independent-particle optics (11 atoms, 320 k-points, 80-point k-mesh for the optics, 148 bands, k·p interpolation between the k-points): 4.5 min on 4 vCPUs (Intel Xeon)."]}}